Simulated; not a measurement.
{"formula": "BaPtSi3", "space_group": "I4mm", "property": "electron–phonon coupling and superconductivity", "method": {"name": "Harmonic phonons and their coupling to the electrons by linear response in PBEsol, with spin–orbit coupling, and then the isotropic Eliashberg equations, with an assumed μ* of 0.13, the conventional value (arXiv:cond-mat/9604124), which we take at the phonons' root mean square energy", "program": "dft", "known_error": "In our tests on 11 heavy superconductors it gave 0.4 to 3.4 times the measured transition temperatures, and typically 0.8 times."}, "notes": ["The mesh of phonons stands for a supercell 12 Å wide. The electrons' smearing of 0.4 eV, with which the phonons were calculated, can hide a weak charge-density wave. For the sums over the Fermi surface, the phonons and their coupling were interpolated onto a much denser mesh.", "Our own script gets the gap at 0 K, which is Δ and not 2Δ, from the isotropic transition by Mitrović's fit, the coherence length from that gap, and the penetration depth from λ and the plasma energy, as means over directions for a crystal without defects.", "It's in PBEsol since we don't run r²SCAN's linear response with spin–orbit coupling."], "caution": "Some of these results are doubtful; see the notes after them.", "structure": {"cell": {"a": 4.423, "c": 10.081}, "sites": [["Ba", "2a", 0, 0, 0], ["Pt", "2a", 0, 0, 0.3513], ["Si", "2a", 0, 0, 0.6074], ["Si", "4b", 0, 0.5, 0.2444]], "relaxed_in": "r²SCAN", "starting_structure": "a calculated one from the Materials Project"}, "values": {"electron_phonon_coupling_lambda": 0.46, "lambda_by_the_element_that_moves": {"Ba": 0.07, "Pt": 0.08, "Si": 0.31}, "three_lowest_branches_share_of_lambda_percent": 20, "most_strongly_coupled_share_of_the_zone_that_gives_half_of_lambda_percent": 42, "superconducting_temperature_K": 0.96, "superconducting_temperature_at_other_mu_star_K": {"0.10": 1.9, "0.16": 0.41}, "superconducting_temperature_anisotropic_K": 1.1, "superconducting_temperature_by_mcmillans_formula_K": 1.1, "superconducting_temperature_by_allen_and_dynes_formula_K": 1.2, "superconducting_gap_meV": 0.15, "gap_spread_percent": 47, "london_penetration_depth_nm": 55, "coherence_length_nm": 630, "sommerfeld_coefficient_with_phonon_enhancement_mJ_per_K2_per_mol_of_formula_units": 5.9, "states_of_both_spins_at_fermi_level_per_eV_per_atom": 0.34, "plasma_energy_eV": 4.3, "root_mean_square_fermi_speed_1e6_m_per_s": 0.63, "coupling_weighted_logarithmic_mean_phonon_energy_meV": 22, "coupling_weighted_root_mean_square_phonon_energy_meV": 27, "lambda_times_mean_square_phonon_energy_meV2": 330, "phonon_energy_below_which_half_of_lambda_lies_meV": 25, "highest_phonon_energy_meV": 46}, "measured": ["The measured superconducting critical temperature is 2.25 K, on a polycrystal (Bauer et al., Physical Review B, 2009).", "Measured: Sommerfeld coefficient 1.14 mJ/(K²·mol of atoms) (BaNiSn3 type, heat capacity).", "Measured: electron–phonon coupling constant 0.5 (BaNiSn3 type, by McMillan's formula, assuming mu* = 0.13).", "Measured: superconducting temperature 2.25 K (BaNiSn3 type)."], "ground_state": {"method": "r²SCAN", "program": "dft", "energy_above_hull_meV_per_atom": 14, "magnetic_order": "none"}, "notes_on_the_results": {"notes": ["The values aren't for the structure given, but for the one to which it relaxes again in PBEsol without spin–orbit coupling, where its volume is 2.8% smaller.", "The anisotropic transition temperature is from equations that let the gap vary over the Fermi surface, and follow the density of states away from the Fermi level. At a quarter of that temperature, the middle 90% of the states at the Fermi level have gaps of 0.13 to 0.21 meV, a spread of 47% of their mean.", "With an eighth of the points on the mesh for the Fermi surface, λ comes out within 1%, and the transition within 0.1 K. The full mesh's density of states is within 3% of the converged one. The phonons' own mesh wasn't refined. At q = (0.5, 0, 0.5) in the reciprocal axes of the cell that is given, where a distortion would double the primitive cell, the phonons are merely interpolated, so an instability there could be missed."]}, "run_times": {"this_property": ["PBEsol single point, 2 runs (5 atoms): 3 s (5×5×5 k-mesh) and 5 s (972 k-points) on 4 vCPUs.", "PBEsol relaxation (5 atoms, 400 k-points, 6 steps): 6 s on 4 vCPUs (AMD EPYC 9R45).", "PBEsol+SOC DFPT electron–phonon coupling with its ground state, Boltzmann resistivity and Eliashberg equations (5 atoms, 432 k-points, 16-point q-mesh, 8,192-point fine k- and q-mesh): 1.9 h on 60 vCPUs (Intel Xeon).", "Together these used 113 vCPU-hours."]}}